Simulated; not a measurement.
{"formula": "Ta2Ru6C", "space_group": "Fm-3m", "property": "electric field gradients and quadrupole couplings", "method": {"name": "r²SCAN", "program": "dft", "known_error": "In our tests on 74 crystals, 83 quadrupole couplings of various elements lay typically 10% from the measured ones, and within 25% four times in five, though small ones can be far off."}, "notes": ["The gradients are for atoms at rest. Vzz is the tensor's principal value of largest size. A coupling is the size of eQVzz/h, for the isotope's tabulated quadrupole moment Q (Stone, IAEA, INDC(NDS)-0833, 2021).", "Spin–orbit coupling is left out, which can move the gradients at and beside Ta. In our tests it moved some heavy elements' by next to nothing, and Bi's in Bi₂Se₃ by over half."], "structure": {"cell": {"a": 7.871}, "sites": [["Ta", "8c", 0.25, 0.25, 0.25], ["Ru", "24e", 0.2555, 0, 0], ["C", "4a", 0, 0, 0]], "relaxed_in": "r²SCAN", "starting_structure": "a guess, made by putting other elements into another crystal's structure, and relaxing or resizing it with learned potentials"}, "values": {"sites": {"Ta": {"Vzz_1e21_V_per_m2": 0.0}, "Ru": {"Vzz_1e21_V_per_m2": -4.01, "asymmetry": 0.0, "Vzz_axis": "along ⟨100⟩ (towards a neighbouring C)", "isotope": "101Ru", "quadrupole_coupling_size_MHz": 44.6, "highest_NQR_line_MHz": 13.4}, "C": {"Vzz_1e21_V_per_m2": 0.0}}}, "ground_state": {"method": "r²SCAN", "program": "dft", "energy_above_hull_meV_per_atom": 0, "magnetic_order": "none"}, "notes_on_the_results": {"notes": ["Among the atoms of Ru, Vzz lies along 3 different directions.", "By Löwdin's projections, Ru's d orbitals hold 7.25 electrons, and dxy + dx²−y² − (dxz + dyz)/2 − dz² is +0.18, with z along the axis of Vzz. These counts move charge from anions to cations, so they compare only between sites with like neighbours, and to about 0.03 electron. A positive imbalance makes Vzz more positive, but uneven p orbitals, which aren't counted, often outweigh it."]}, "run_times": {"this_property": ["r²SCAN single point with electric field gradients, 2 runs (9 atoms): 11 s (12×12×12 k-mesh) and 16 s (15×15×15 k-mesh) on 4 vCPUs (AMD EPYC).", "r²SCAN single point (9 atoms, 9×9×9 k-mesh): 9 s on 4 vCPUs (AMD EPYC).", "Together these used 2.4 vCPU-minutes."]}}